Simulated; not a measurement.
{"material": "amorphous Hf₅₃Y₄₇ oxynitride with 22% N", "nominal_atomic_percent": {"Hf": 20.46, "N": 13.51, "O": 47.89, "Y": 18.15}, "how_its_cells_were_made": "The learned potential PET-MAD-S 1.6 cooled 6 melts of about 101 atoms (starting temperature 4400 to 4500 K) at 98 to 300 K/ps, with its pressure corrected to DFT's, to 45% of their starting temperature, and then to 300 K in a few ps. VASP, in r²SCAN+rVV10 without spin, then relaxed each glass's atoms and volume at 0 K. Springs kept the hot anions from pairing. So fast a quench leaves more disorder than a real glass has, and the composition may really crystallise or unmix.", "cell": "Number 1 of 6. One cell's values scatter about the glass's.", "atoms_in_the_cell": {"Hf": 21, "N": 14, "O": 48, "Y": 18}, "structure": {"method": "A learned potential's quench, last relaxed in r²SCAN+rVV10 by our DFT code.", "cubic_cell_side_angstrom": 11.052, "positions_angstrom": {"Hf": [[8.56, 2.7, 1.59], [10.37, 5.86, 4.56], [5.57, 1.98, 6.58], [9.28, 5.09, 10.43], [8.98, 10.83, 10.37], [2.72, 1.95, 7.6], [7.24, 6.01, 2.53], [5.45, 3.85, 3.8], [11.04, 0.48, 2.17], [0.42, 4.68, 7.63], [5.31, 1.35, 1.9], [8.46, 8.26, 4.71], [2.49, 5.21, 4.68], [2.98, 10.25, 0.88], [3.92, 9.61, 8.18], [2.51, 2.48, 2.99], [10.84, 2.7, 5.05], [0.85, 5.03, 1.62], [5.06, 7.47, 5.02], [6.49, 2.94, 9.63], [10.91, 10.23, 5.49]], "N": [[7.19, 3.96, 2.59], [5.33, 5.94, 3.57], [5.57, 8.7, 8.95], [9.71, 1.11, 0.79], [7.56, 1.19, 9.74], [10.62, 7.86, 5.06], [9.88, 4.23, 6.07], [10.75, 9.66, 2.53], [1.67, 3.13, 1.27], [6.47, 9.05, 4.58], [7.77, 9.33, 0.09], [3.45, 3.55, 4.47], [2.31, 8.38, 0.93], [4.55, 2.97, 8.09]], "O": [[5.36, 5.08, 9.82], [10.14, 3.94, 1.05], [1.72, 9.6, 4.97], [0.04, 9.48, 7.3], [10.95, 6.18, 0.03], [6.25, 3.69, 5.63], [9.51, 2.09, 3.46], [3.42, 10.48, 10.05], [2.32, 0.01, 7.64], [4.29, 9.08, 6.27], [2.17, 6.13, 2.98], [8.48, 10.19, 8.3], [7.27, 0.9, 2.02], [1.3, 3.04, 6.62], [5.29, 0.17, 7.93], [2.29, 5.14, 8.57], [8.35, 6.21, 8.99], [7.47, 3.3, 7.92], [3.76, 8.45, 3.51], [5.93, 7.3, 1.27], [2.12, 2.25, 9.5], [0.96, 5.73, 5.89], [10.43, 3.87, 9.17], [3.85, 1.25, 5.94], [9.02, 10.19, 4.82], [10.31, 1.06, 6.08], [2.6, 5.52, 0.44], [8.13, 7.86, 6.66], [10.51, 0.81, 9.19], [3.34, 6.55, 5.91], [1.03, 1.29, 3.87], [4.35, 3.13, 2.03], [1.27, 0.25, 0.57], [5.15, 1.93, 10.93], [0.69, 4.18, 3.77], [2.3, 8.41, 8.57], [5.66, 1.55, 3.96], [10.48, 9.1, 10.18], [3.38, 0.6, 2.6], [0.12, 6.66, 8.19], [10.7, 6.46, 2.64], [5.86, 6.37, 6.57], [7.88, 3.68, 10.87], [5.06, 10.46, 1.16], [8.26, 6.26, 0.69], [8.26, 7.92, 2.7], [7.28, 0.85, 6.32], [8.33, 6.07, 4.47]], "Y": [[1.66, 6.92, 10.03], [9.51, 8.18, 8.3], [4.39, 5.24, 7.81], [8.86, 1.5, 7.81], [7.73, 5.18, 6.65], [3.44, 3.54, 10.76], [7.81, 0.86, 4.23], [1.26, 8.27, 3.18], [1.06, 10.4, 9.29], [9.75, 8.06, 1.06], [6.76, 9.68, 7.01], [3.72, 10.49, 4.66], [6.68, 9.26, 2.04], [3.87, 6.89, 1.8], [5.9, 10.74, 10.09], [6.6, 7.13, 10.19], [1.45, 7.77, 6.62], [0.24, 2.33, 10.65]]}}, "density": {"method": "The volume that VASP's r²SCAN+rVV10 gave after the learned potential's quench.", "known_error": "It was 4% from the measured density (root mean square) in 45 oxide glasses and dense films.", "g_per_cm3": 7.77}, "thermal_conductivity": {"method": "Calculated by the harmonic theory of Allen and Feldman, in r²SCAN+rVV10 without spin, by our plane-wave PAW DFT code. That relaxed the cell's atoms again at its volume, to 0.003 eV/Å, and found its force constants by perturbation theory, at 500 eV and Γ. They were interpolated to 4×4×4 wavevectors, with the long-ranged forces of the Born charges. A mode's diffusivity sums its couplings to the others by the heat flux, and we gave that sum's delta function a Gaussian's standard deviation of 1 meV, which is four spacings of the lower half of the modes. The modes have Bose–Einstein statistics, and the structure is frozen at every temperature. Anharmonicity, the long free paths of sound waves, any electrons' heat and a film's interfaces are left out.", "known_error": "It usually reads low, and it failed its check on films. For about 55 bulk oxide glasses at room temperature, it gave a median 0.8 of the measured value, and 0.65 to 1.1 for eight in ten. About a quarter of those were measured as diffusivities, which we multiplied by our own heat capacities. For 19 oxide and nitride films the median was 0.8 too, but that range was 0.5 to 1.6, and it predicted the changes between one laboratory's films no better than assuming none. In–Zn and In–Ga–Zn oxides read 0.45 to 0.75, and no oxide of Hf or Zr could be checked. Other temperatures are nearly unchecked, and the cold values can be much lower still, as Si₃N₄'s was at 100 K.", "cautions": ["Some of these results are doubtful; see the notes after them."], "at_300_k_w_per_m_k": 0.855, "along_x_y_and_z_at_300_k_w_per_m_k": [0.876, 0.875, 0.813], "by_temperature_w_per_m_k": {"100 K": 0.453, "150 K": 0.609, "200 K": 0.721, "250 K": 0.8, "300 K": 0.855, "400 K": 0.921, "500 K": 0.958, "600 K": 0.979}, "notes_on_the_results": {"cautions": ["In this cell, some interpolated modes away from Γ are imaginary, and are left out."]}}, "dielectric_response": {"method": "Perturbation theory in r²SCAN+rVV10 by our DFT code, on a shifted 2×2×2 mesh, with the ions' part from the harmonic modes at Γ. One soft mode can dominate that part in a cell.", "known_error": "These weren't themselves checked against measurements. In 356 oxide cells both constants were a median 2% above those of a method in VASP, whose static constant erred by about 25% against measured oxides. That one was 1.6 to 1.8 times too high for five of nine films with much La or Zr, and only 0.4 to 0.6 of the four highest measured constants, those of Nb₂O₅, SrTa₂O₆, LaLuO₃ and a bismuth borate.", "electronic_dielectric_constant": 4.94, "static_dielectric_constant": 26.0, "mean_born_charges_e": {"Hf": 4.77, "N": -3.17, "O": -2.61, "Y": 3.86}}, "notes_on_the_results": {"remarks": ["1 of the 6 melts showed Bragg peaks at first, and ended amorphous only when cooled again, faster."]}, "run_times": ["r²SCAN+rVV10 relaxation, perturbation theory with a field and Allen–Feldman sums in our DFT code (101 atoms): 843 s on 16 vCPUs (AMD EPYC)."]}